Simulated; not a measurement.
{"formula": "InTiSe2", "space_group": "P-6m2", "property": "magnetic ground state among collinear orders", "method": {"name": "r²SCAN", "program": "dft", "known_error": "On metals with no moment on V to Ni or in an f shell in our tests, it told rightly whether a magnet has a net moment or is an antiferromagnet in 4 of 7, gave moments to 7 of 18 that have no magnetic order, and made weak magnets' moments several times too large. Its competing phases and elements may have used any of our builds. Put on one zero, their energies agreed within 0.13 meV per atom in nine of ten, but about one magnetic run in fifty ended in another state."}, "notes": ["The moments are spins alone, and a site's is that within a sphere whose radius is about 0.4 of its atom's shortest bond.", "The polarisation is averaged over about 0.1 eV.", "Without a U, r²SCAN can turn an insulating sulfide or selenide with moments into a metal, as r²SCAN did GaV₄S₈ in our tests, though most such metals had no gap in HSE06 either.", "r²SCAN can give a metal moments that are too large, or that the real one lacks, and can choose the wrong order."], "caution": "Some of these results are doubtful; see the notes after them.", "values": {"magnetic_order": "ferromagnetic", "kind_of_order_is_decided_in_this_method": false, "net_moment_μB_per_formula_unit": 0.55, "magnetisation_T": 0.067, "site_moments_μB": {"Ti": 0.44, "Se": -0.03}, "spin_polarisation_at_fermi_level_percent": 66, "list_of_orders": [{"order": "parallel spins", "energy_meV_per_magnetic_atom": 0}, {"order": "spins opposed in none of the Ti–Ti pairs at 3.48 Å and all at 9.13 Å", "energy_meV_per_magnetic_atom": 6.1}, {"order": "spins opposed in 1/3 of the Ti–Ti pairs at 3.48 Å and none at 9.13 Å (0.3 μB on Ti)", "energy_meV_per_magnetic_atom": 24}, {"order": "no moments", "energy_meV_per_magnetic_atom": 40}]}, "structure": {"cell": {"a": 3.487, "c": 9.106}, "sites": [["In", "1a", 0, 0, 0], ["Ti", "1d", "1/3", "2/3", 0.5], ["Se", "2g", 0, 0, 0.3262]], "relaxed_in": "r²SCAN", "starting_structure": "a calculated one from the Open Quantum Materials Database"}, "ground_state": {"method": "r²SCAN", "program": "dft", "energy_above_hull_meV_per_atom": 88}, "notes_on_the_results": {"notes": ["By their coarse meshes of k-points, the list's energies can be several meV off.", "The magnetic order is undecided, since the lowest states are too close to rank with confidence. One of them has opposed spins and no net moment, and the values are for another.", "This is the lowest state found from nine collinear starts. The list's distances and energies, per Ti, are from rougher runs with fewer k-points, on the structure relaxed from parallel spins. With the two compared states relaxed and with the full k-points, the best other state lies 1.4 meV per Ti higher."]}}